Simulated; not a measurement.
{"formula": "Nb4MoFe", "space_group": "P4/mmm", "property": "electric field gradients and quadrupole couplings", "method": {"name": "r²SCAN", "program": "dft", "known_error": "In our tests on 74 crystals, none a known magnet or with a U, 83 quadrupole couplings lay typically 10% from the measured ones, but small ones can be far off, and in four salts with nearly degenerate d orbitals Fe's Mössbauer splittings were mostly 1.6 to 3 times too large."}, "notes": ["The gradients are for atoms at rest. Vzz is the tensor's principal value of largest size. A coupling is the size of eQVzz/h, for the isotope's tabulated quadrupole moment Q (Stone, IAEA, INDC(NDS)-0833, 2021). A site's number counts its element's sites in the structure's order.", "The gradients are those of the magnetic state, whose order, uneven filling of the orbitals or slight distortion can give a site a gradient or an asymmetry that the structure's symmetry forbids. Where it makes a site's atoms differ, the largest is given. An NQR line leaves out the hyperfine field of that order, which would split it.", "The remaining notes are on the crystal's structure and ground state.", "r²SCAN puts the magnetic metals Cr, Fe and Co too low in energy beside many of their compounds, so one that has been made can seem unstable, most of all where that element is among its competing phases.", "r²SCAN can give a metal moments that are too large, or that the real one lacks, and can choose the wrong order."], "caution": "Some of these results are doubtful; see the notes after them.", "structure": {"cell": {"a": 3.203, "c": 9.666}, "sites": [["Nb", "2g", 0, 0, 0.3452], ["Nb", "2h", 0.5, 0.5, 0.1645], ["Mo", "1a", 0, 0, 0], ["Fe", "1d", 0.5, 0.5, 0.5]], "relaxed_in": "r²SCAN", "starting_structure": "a guess, made by putting other elements into a known structure and scaling its cell"}, "values": {"sites": {"Nb1": {"Vzz_1e21_V_per_m2": 2.16, "asymmetry": 0.0, "Vzz_axis": "along c (towards a neighbouring Nb)", "isotope": "93Nb", "quadrupole_coupling_size_MHz": 16.7, "highest_NQR_line_MHz": 2.79}, "Nb2": {"Vzz_1e21_V_per_m2": 1.41, "asymmetry": 0.0, "Vzz_axis": "along c", "isotope": "93Nb", "quadrupole_coupling_size_MHz": 10.9, "highest_NQR_line_MHz": 1.81}, "Mo": {"Vzz_1e21_V_per_m2": null}, "Fe": {"Vzz_1e21_V_per_m2": -3.14, "asymmetry": 0.0}}}, "ground_state": {"method": "r²SCAN", "program": "dft", "energy_above_hull_meV_per_atom": 39, "magnetic_order": "antiferromagnetic"}, "notes_on_the_results": {"notes": ["In 10²¹ V/m², Vzz comes out as +0.42 (asymmetry 0.00) at Mo. That isn't given as a value, since it changes much with the k-points.", "By Löwdin's projections, Nb1's d orbitals hold 4.34 electrons, and dxy + dx²−y² − (dxz + dyz)/2 − dz² is −0.02, with z along the axis of Vzz; Nb2's d orbitals hold 4.32 electrons, and dxy + dx²−y² − (dxz + dyz)/2 − dz² is −0.02, with z along the axis of Vzz. These counts move charge from anions to cations, so they compare only between sites with like neighbours, and to about 0.03 electron. A positive imbalance makes Vzz more positive, but uneven p orbitals, which aren't counted, often outweigh it.", "At Fe, a coarser mesh of k-points may change the gradient by up to a quarter, or by 0.04 × 10²¹ V/m² where it is small."]}, "run_times": {"this_property": ["r²SCAN single point with electric field gradients, 2 runs (12 atoms, spin-polarised): 22 s (484 k-points) and 46 s (968 k-points) on 16 vCPUs (AMD EPYC).", "r²SCAN single point (12 atoms, 484 k-points, spin-polarised): 26 s on 16 vCPUs (AMD EPYC).", "Together these used 25 vCPU-minutes."]}}